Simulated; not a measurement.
{"formula": "CaPt4Ge2", "space_group": "P4_2/mnm", "property": "relaxed structure and formation energy", "method": {"name": "r²SCAN", "program": "our DFT code", "known_error": "On alloys and other crystals with few anions or none in our tests, it missed measured formation enthalpies by 0.05 eV per atom and volumes by 1.5% on average. Its competing phases and elements may have used any of our builds. Put on one zero, their energies agreed within 0.13 meV per atom in nine of ten, but about one magnetic run in fifty ended in another state."}, "notes": ["A learned potential took the relaxation's first steps, and DFT finished it. No distortion of lower symmetry was looked for, except any that an order of spins or orbitals brings, so the crystal may be unstable against one.", "The values with spin–orbit coupling rest on a further run, with no atom moved. All the others leave it out. In our tests on six compounds, our DFT code and VASP differed by 0.01 eV per atom on average in the coupling's effect on the formation energy.", "The hull is built from a list of measured and predicted phases of these elements, in the same method. Most of those were relaxed by a learned potential and then loosely by DFT, which in a few left the potential's cell as it was.", "In our tests the cohesive energies of 22 transition metals missed by 0.4 eV per atom on average, and a compound carries its elements' errors in proportion.", "The states at the Fermi level are averaged over about 0.1 eV.", "The formation energy is relative to fcc Ca, fcc Pt and diamond Ge.", "Our list of phases has no other structure of this formula, so none was compared."], "values": {"formation_energy_eV_per_atom": -0.727, "energy_above_hull_meV_per_atom": 12, "cohesive_energy_eV_per_atom": 5.38, "band_gap_eV": 0.0, "states_at_fermi_level_per_eV_per_atom": 0.43, "unenhanced_sommerfeld_coefficient_mJ_per_K2_per_mol_of_atoms": 1.01, "density_g_per_cm3": 13.28, "volume_Å3_per_atom": 17.26, "magnetic_order": "none", "formation_energy_with_spin_orbit_eV_per_atom": -0.701, "band_gap_with_spin_orbit_eV": 0.0, "states_at_fermi_level_with_spin_orbit_per_eV_per_atom": 0.4, "dimensions_of_bonding": 3, "is_polar": false, "nearest_neighbours_Å": {"Pt–Ge": 2.5, "Ca–Ge": 3.04}, "neighbours": {"Ca": "6 Ge (2 at 3.04 and 4 at 3.19 Å) and 12 Pt (8 at 3.28 and 4 at 3.60 Å)", "Pt": "3 Ge (1 at 2.50 and 2 at 2.53 Å), 6 Pt (1 at 2.78, 4 at 2.88 and 1 at 2.98 Å) and 3 Ca (2 at 3.28 and 1 at 3.60 Å)", "Ge": "6 Pt (2 at 2.50 and 4 at 2.53 Å) and 3 Ca (1 at 3.04 and 2 at 3.19 Å)"}, "shortest_distances_of_other_pairs_Å": {"Ca–Ca": 3.92, "Ge–Ge": 3.92}, "lowest_mixture_of_other_formulas": [{"formula": "CaPt5Ge3", "space_group": "Pnma", "share_of_atoms": 0.643, "formation_energy_eV_per_atom": -0.685, "structure_is_by_analogy": true}, {"formula": "CaPt3Ge", "space_group": "P4mm", "share_of_atoms": 0.357, "formation_energy_eV_per_atom": -0.838, "structure_is_from": "our own calculations"}], "energy_above_that_mixture_meV_per_atom": 12}, "structure": {"cell": {"a": 7.854, "c": 3.916}, "sites": [["Ca", "2a", 0, 0, 0], ["Pt", "8i", 0.1737, 0.5761, 0], ["Ge", "4f", 0.2733, 0.2733, 0]], "relaxed_in": "r²SCAN", "before_relaxation": {"source": "a calculated one from the Alexandria database", "space_group": "P4_2/mnm", "cell": {"a": 7.899, "c": 3.972}, "sites": [["Ca", "2a", 0, 0, 0], ["Pt", "8i", 0.1725, 0.5773, 0], ["Ge", "4f", 0.2736, 0.2736, 0]]}}, "notes_on_the_results": {"notes": ["The relaxed crystal is itself among the listed phases, one from Alexandria.", "No lower state came from starting with parallel spins."]}, "run_times": {"relaxation_and_ground_state": ["The learned potential PET-MAD, first guess at the structure, which DFT may not use (14 atoms): 11 s on 4 vCPUs (Intel Xeon).", "Our DFT code, r²SCAN single point, 5 runs (14 atoms): from 14 s (160 k-points, light settings) to 32 s (400 k-points) on 4 vCPUs, summing to 1.9 min.", "Our DFT code, r²SCAN relaxation, 2 runs (14 atoms): 28 s (400 k-points, 4 steps) and 32 s (160 k-points, 6 steps) on 4 vCPUs.", "Our DFT code, r²SCAN single point with band energies (14 atoms, 180 k-points, bands at 118 k-points): 16 s on 16 vCPUs (AMD EPYC).", "Our DFT code, r²SCAN single point with density of states (14 atoms, 108 k-points, 864-point k-mesh for the density of states): 8 s on 16 vCPUs (AMD EPYC).", "Our DFT code, r²SCAN+SOC single point with density of states (14 atoms, 108 k-points, 864-point k-mesh for the density of states): 4 s on one H100 GPU.", "Together these used 19 vCPU-minutes and 4 s of an H100."]}}